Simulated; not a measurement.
{"formula": "Cu6SnWSe8", "space_group": "F-43m", "property": "Mössbauer parameters", "of": {"nucleus": "119Sn"}, "method": {"name": "r²SCAN", "program": "dft", "known_error": "In our tests its isomer shifts missed 27 measured ones by 0.12 mm/s on average, and its splittings were typically a quarter off, and too large for tin(II)."}, "notes": ["The parameters are for atoms at rest. Velocities are for the γ ray of 23.87 keV.", "The isomer shift is against CaSnO₃ or SnO₂, from the density at the nucleus by a straight line that is fitted to the measured shifts of 27 sites. How well it ranks similar crystals hasn't been tested.", "The values leave out spin–orbit coupling.", "The remaining notes are on the crystal's structure and ground state.", "The ground state's band edges weren't searched for again with spin–orbit coupling, so its gap with that may be too wide. The ground state's two gaps alone don't show whether spin–orbit coupling has inverted the bands.", "r²SCAN puts Cu's and Ag's filled d levels too high, so such a compound's gap is typically 0.6 to 1.1 eV too narrow, and can close."], "structure": {"cell": {"a": 11.293}, "sites": [["Cu", "24f", 0.2468, 0, 0], ["Sn", "4c", 0.25, 0.25, 0.25], ["W", "4a", 0, 0, 0], ["Se", "16e", 0.3816, 0.3816, 0.3816], ["Se", "16e", 0.8775, 0.8775, 0.8775]], "relaxed_in": "r²SCAN", "starting_structure": "a calculated one from the Open Quantum Materials Database"}, "values": {"sites": {"Sn": {"isomer_shift_mm_per_s": 1.85, "quadrupole_splitting_mm_per_s": 0}}}, "ground_state": {"method": "r²SCAN", "program": "dft", "energy_above_hull_meV_per_atom": 0, "magnetic_order": "none"}, "notes_on_the_results": {"notes": ["By Löwdin's projections, Sn's valence shell holds 1.33 s and 2.03 p electrons. These counts move charge from anions to cations, so they compare only between sites with like neighbours, and to about 0.03 electron. In a few test crystals an s electron was worth about +3.6 mm/s of shift, and a p electron −0.4."]}, "run_times": {"this_property": ["r²SCAN single point with electric field gradients (16 atoms, 5×5×5 k-mesh): 12 s on 4 vCPUs (AMD EPYC).", "r²SCAN single point (16 atoms, 5×5×5 k-mesh): 20 s on 4 vCPUs (AMD EPYC).", "Together these used 2.1 vCPU-minutes."]}}